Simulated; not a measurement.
{"formula": "Ni2Pd3Cu3", "space_group": "Immm", "property": "orbital make-up of the electronic states", "method": {"name": "r²SCAN, with Löwdin's projections of the states", "program": "our DFT code", "known_error": "In our tests on 61 crystals, our DFT code and VASP agreed within 0.05 eV on a centre and 1 point on a share nine times in ten, but another choice of orbitals often changes a share by 10 to 60% of itself, and typically moves a centre by 0.1 eV, or by 0.3 for an early metal's d and 0.7 for a metal's p."}, "notes": ["Our DFT code projects the states on free atoms' orbitals, made orthogonal by Löwdin's method, and our own script averages over energy, so counts and shares are approximate.", "A shell's centre is the mean energy of the middle 80% of its filled states, over all its element's atoms, and its marks are the means around their 10% and 90% points. Its count includes its share of the bonds, so a formally empty shell has one too.", "Energies are from the Fermi level, and states are counted down to −12 eV. A shell may have gaps between its marks, so its centre is a mean and needn't be a level. Weight in a distant band can pull a mark far out, and the centre too.", "Densities of states are of both spins, and are converged to about 5%, except beside narrow peaks and in dips. Those at the Fermi level are averaged over about 0.1 eV, so beside a steep edge they take in its tail.", "The rest of the states lies in shells that aren't named, such as most elements' outer s, or in no orbital, as between the atoms. Most metals' empty p shells aren't projected on, so their neighbours' counts and shares take in part of that weight.", "The remaining notes are on the crystal's structure and ground state.", "r²SCAN can give a metal moments that are too large, or that the real one lacks, and can choose the wrong order."], "values": {"filled_shells": {"Ni 3d": {"electrons_per_atom": 8.8, "centre_eV": -1.92, "lower_mark_eV": -4.0, "upper_mark_eV": -0.5}, "Pd 4d": {"electrons_per_atom": 9.4, "centre_eV": -2.99, "lower_mark_eV": -4.9, "upper_mark_eV": -0.8}, "Cu 3d": {"electrons_per_atom": 9.8, "centre_eV": -2.44, "lower_mark_eV": -4.2, "upper_mark_eV": -1.1}}, "states_at_the_fermi_level_per_eV_per_atom": 0.74, "mean_states_per_eV_per_atom_in_ranges_from_the_fermi_level": {"−1.5 to 0 eV": 1.73, "−0.3 to 0 eV": 0.82, "0 to 0.3 eV": 0.79, "0 to 1.5 eV": 0.41}, "shares_at_the_fermi_level_percent": {"Ni 3d": 53, "Pd 4d": 23, "Cu 3d": 10, "the rest": 13}, "states_at_the_fermi_level_per_eV_per_atom_of_its_element": {"Ni 3d": 1.58, "Pd 4d": 0.46, "Cu 3d": 0.2}}, "structure": {"cell": {"a": 3.543, "b": 3.794, "c": 15.052}, "sites": [["Ni", "4i", 0, 0, 0.2496], ["Pd", "2a", 0, 0, 0], ["Pd", "4j", 0.5, 0, 0.369], ["Cu", "2c", 0.5, 0.5, 0], ["Cu", "4j", 0.5, 0, 0.1307]], "relaxed_in": "r²SCAN", "starting_structure": "a calculated one from the Alexandria database"}, "ground_state": {"method": "r²SCAN", "program": "our DFT code", "energy_above_hull_meV_per_atom": 66, "magnetic_order": "ferromagnetic"}, "notes_on_the_results": {"notes": ["Within 1.5 eV of the Fermi level the density of states, per eV and atom and averaged over about 0.1 eV, is highest (2.46) at the lower end of that range. Within 1.5 eV of the Fermi level it is lowest (0.28) at +0.70 eV."]}, "run_times": {"this_property": ["Our DFT code, r²SCAN single point with density of states (8 atoms, 10×10×10 k-mesh, 19×19×19 k-mesh for the density of states, spin-polarised): 1.7 min on 16 vCPUs (AMD EPYC)."]}}